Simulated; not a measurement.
{"material": "amorphous SiO₂/largely crystalline HfO₂ with an oxide layer of 75% P and 25% Dy", "family": "dipole layers between amorphous silica and largely crystalline hafnia", "design": {"dopant": "Dy", "codopant": "P", "share": 75}, "added_cations_1e14_per_cm2": {"Dy": 1.81, "P": 5.44}, "method": "Learned potentials made this structure. NEP89 quenched the two films, and PET-MAD relaxed them, and then, with every mass set to 25 u, melted the middle of the stack at 5000 K, held it at 3200 K for 4.5 ps, cooled it to 1400 K in 9 ps and then to 100 K, and relaxed it. r²SCAN in our DFT code at 500 eV (PAW, Γ point, dipole correction) then relaxed it for up to 12 steps, towards 0.12 eV/Å. Atoms tagged 0 stayed where the potentials put them, and those tagged 2 moved as one body. The undoped stacks' and crystalline oxides' values were calculated beforehand in our DFT code, with the same PAW files. A threshold shift is the vacuum step of a blank, which is the same stack with a layer of HfO₂, less this stack's. The learned potential is poor for open 4f shells, so it melted Y in place of Dy, and only the DFT relaxation tells the two apart. There Dy is trivalent, with its 4f electrons held in the core, so their levels are left out of the gap. In trials with P alone, no chain of bonds joined the silica to the hafnia in 3 of 16 cells. The shift of such a cell is that of two separate faces with the oxide between them, and not of a bonded gate stack.", "check_against_measurements": "This method missed its check: for six elements, differences between mean shifts were 0.32 V off, where 0.25 was allowed and predicting no change gives 0.44. That supports a large change's direction, and not its size. The other quantities are unchecked. Measured with Dy alone, in other stacks: about −0.25 V from a 1 nm cap, of which an unknown share reached the interface (Van Elshocht et al., Journal of Vacuum Science and Technology B 27, 209, 2009). No measured shift was compared for P.", "limits": "There is no silicon channel, gate metal or fixed charge, and the layer was put at the interface by hand. The potentials have no explicit long-range electrostatics. PET-MAD's energies favour large dipoles more than r²SCAN's do, so it probably exaggerates differences between layers. The slab's free faces can set its gap. The melt's height is fixed by an assumed volume for each oxide, which the added thickness mostly repeats.", "note": "This is one small glass. Its step scatters from glass to glass by 0.6 to 1.2 V, depending on the layer, so only the mean of many is a prediction. A state's shares are as our DFT code divides it among the atoms, and another division would give other shares.", "caution": "Some of these results are doubtful; see the notes after them.", "zero_of_the_shifts": "The blank only adds HfO₂ to HfO₂, which should shift nothing, yet its vacuum step lies 0.26 ± 0.05 V from that of the stack with no layer, for an unknown cause. So the zero of these shifts is unsure by about that much, and those from the blank were mostly more negative than the measured ones.", "threshold_shift_of_all_cells_V": {"mean": -0.463, "standard_error": 0.103, "cells": 126, "mean_from_the_stack_with_no_layer": -0.189}, "r2SCAN": {"vacuum_step_hafnia_less_silica_eV": -1.933, "slab_gap_eV": 4.195, "highest_filled_state_shares": {"Si": 0.04, "O": 0.94, "Hf": 0.0, "P": 0.0, "Dy": 0.02}, "lowest_empty_state_shares": {"Si": 0.0, "O": 0.39, "Hf": 0.61, "P": 0.0, "Dy": 0.0}, "threshold_shift_V": -0.089, "largest_force_left_eV_per_angstrom": 0.072, "dopants": {"Dy": {"effective_coordination_number": 5.37, "oxygen_bond_angstrom": 2.251, "share_of_its_oxygens_on_Si": 0.3, "share_of_its_oxygens_on_Hf": 0.0}, "P": {"effective_coordination_number": 3.88, "oxygen_bond_angstrom": 1.537, "share_of_its_oxygens_on_Si": 0.27, "share_of_its_oxygens_on_Hf": 0.32}}, "Si_O_Si_bridges": 43, "oxygens_on_one_Si": 10, "O_O_bonds": 0}, "structure_from_the_learned_potentials": {"cell_angstrom": [10.5, 10.5, 30.0], "elements": "Si O Si O Si O Si Si O O O Si O Si O O O Si O O O O Si O Si O O O O Si O O O O O O Si Si Si Si Si O O O O O Si O O O O O O O O O Si O O O Si Si O O O Si O Si O O Si Si O O Hf Hf O O Hf O Hf O O O O Hf Hf O Hf O Hf O O Hf O O O O O Hf O Hf O O O O Hf O O O O Hf O O Hf O O Hf Hf O O Hf O Hf Hf O Hf O O O Hf O O O Hf O O O O O O Hf Hf O O P O Dy O P O P O O O O P O O Dy O O P O O P O O O O", "tags": "01010000111111011111110110011001001011101000011110000010000101001101001012122112212112211222111221112121111122121111221112221212122122122212122211111111111111111111111111", "positions_angstrom": [[3.743, 9.258, 7.228], [5.787, 3.429, 10.71], [0.996, 9.025, 6.386], [2.01, 0.16, 9.804], [5.669, 6.847, 7.394], [3.729, 0.395, 7.442], [1.188, 6.043, 6.067], [9.689, 3.949, 5.836], [2.265, 0.308, 12.4], [2.266, 6.223, 13.931], [10.296, 6.611, 12.776], [8.698, 1.284, 9.322], [1.806, 5.083, 11.772], [1.676, 4.008, 10.607], [6.398, 7.084, 8.819], [7.576, 5.273, 14.138], [3.882, 1.68, 10.863], [7.346, 3.677, 11.037], [0.38, 4.456, 9.743], [9.041, 10.49, 10.228], [3.868, 3.049, 15.822], [1.394, 2.452, 11.038], [3.985, 4.706, 6.188], [10.416, 1.567, 13.772], [2.36, 1.144, 11.029], [5.349, 4.508, 5.263], [6.988, 3.467, 7.096], [8.397, 2.649, 10.283], [2.807, 8.842, 14.024], [10.188, 5.199, 8.501], [9.614, 4.097, 7.463], [1.635, 3.567, 19.055], [8.946, 6.193, 8.786], [3.477, 3.138, 6.427], [0.332, 4.282, 13.675], [4.702, 2.614, 8.509], [2.508, 2.05, 15.976], [9.486, 9.049, 10.933], [4.401, 2.968, 10.028], [4.295, 1.884, 7.124], [10.485, 2.972, 14.482], [2.595, 9.152, 6.079], [4.532, 5.652, 7.439], [8.241, 4.316, 5.13], [0.747, 9.041, 7.997], [3.168, 4.031, 9.946], [0.998, 5.631, 13.055], [9.319, 9.235, 12.523], [0.549, 8.645, 10.429], [8.18, 1.117, 6.092], [0.695, 7.567, 5.72], [9.844, 1.242, 8.102], [0.072, 10.287, 5.898], [0.232, 5.026, 5.25], [2.823, 0.872, 14.902], [2.716, 5.594, 5.663], [6.854, 4.629, 5.945], [5.634, 1.477, 6.312], [7.288, 1.22, 8.503], [7.546, 5.289, 10.727], [9.772, 1.103, 6.45], [3.128, 10.374, 13.676], [5.046, 8.304, 6.891], [3.22, 8.6, 8.621], [8.33, 7.916, 10.533], [7.73, 6.634, 9.736], [6.85, 6.189, 6.455], [1.673, 9.161, 9.298], [0.929, 5.877, 7.678], [10.278, 2.436, 5.652], [2.806, 7.441, 14.81], [7.044, 1.832, 7.007], [4.203, 1.454, 21.179], [3.043, 3.134, 22.857], [5.516, 1.537, 19.445], [1.794, 6.625, 24.443], [5.898, 4.88, 24.867], [9.15, 4.878, 21.198], [2.826, 10.204, 20.667], [0.648, 4.876, 24.87], [1.795, 3.128, 24.443], [6.546, 6.322, 19.675], [8.293, 3.127, 22.858], [9.452, 1.278, 21.174], [2.281, 1.488, 17.445], [9.706, 8.376, 23.339], [7.045, 3.128, 24.444], [10.229, 8.724, 14.994], [2.854, 3.214, 20.738], [0.65, 8.376, 24.864], [4.457, 8.38, 23.339], [5.572, 10.129, 23.054], [4.237, 4.887, 21.116], [5.236, 4.857, 19.176], [1.404, 6.578, 19.228], [0.65, 1.378, 24.866], [8.292, 6.631, 22.857], [1.739, 1.513, 20.68], [1.134, 2.886, 15.65], [5.317, 8.187, 19.464], [3.091, 4.881, 24.815], [8.148, 6.821, 20.749], [0.32, 6.624, 23.054], [4.06, 6.591, 19.151], [4.212, 8.286, 21.18], [1.328, 10.128, 19.202], [8.139, 10.244, 20.755], [9.471, 8.449, 21.185], [0.322, 3.128, 23.053], [3.041, 10.127, 22.856], [9.084, 9.598, 18.968], [9.707, 4.876, 23.34], [1.572, 4.912, 21.196], [1.747, 8.413, 20.955], [0.821, 1.67, 18.813], [9.695, 3.161, 19.312], [8.342, 1.381, 24.815], [1.793, 10.126, 24.44], [0.302, 8.328, 19.44], [4.193, 3.073, 19.192], [5.446, 9.439, 15.315], [9.707, 1.378, 23.34], [5.899, 1.378, 24.869], [7.043, 6.629, 24.442], [8.295, 2.949, 20.729], [3.092, 8.378, 24.814], [2.773, 6.634, 20.759], [3.091, 1.38, 24.808], [6.685, 3.481, 19.664], [8.339, 4.879, 24.812], [4.457, 4.879, 23.34], [9.438, 6.588, 19.319], [8.342, 8.379, 24.815], [8.291, 10.13, 22.858], [0.227, 4.934, 19.688], [5.571, 3.128, 23.055], [3.042, 6.628, 22.857], [5.9, 8.381, 24.866], [6.94, 8.605, 20.603], [0.318, 10.127, 23.054], [6.864, 1.306, 20.992], [4.459, 1.378, 23.338], [7.045, 10.128, 24.444], [5.571, 6.63, 23.052], [4.51, 10.163, 19.36], [5.599, 7.986, 15.957], [7.398, 0.612, 18.701], [8.61, 7.23, 13.92], [7.482, 3.28, 12.699], [6.024, 9.849, 13.855], [9.95, 6.439, 15.739], [7.553, 3.796, 14.186], [10.492, 8.296, 17.44], [9.712, 1.097, 17.647], [6.608, 8.626, 13.221], [6.885, 7.358, 15.59], [5.336, 3.184, 16.358], [8.202, 10.032, 16.484], [5.462, 4.514, 17.102], [9.135, 0.011, 14.293], [1.765, 7.561, 16.047], [8.789, 3.162, 14.907], [8.584, 0.076, 17.815], [4.713, 10.416, 13.209], [6.99, 0.491, 14.017], [0.187, 7.711, 16.073], [5.706, 1.995, 17.199], [4.323, 7.201, 15.428], [6.267, 3.261, 15.003], [5.443, 8.238, 17.441]]}, "structure_after_r2SCAN": {"cell_angstrom": [10.5, 10.5, 30.0], "elements": "Si O Si O Si O Si Si O O O Si O Si O O O Si O O O O Si O Si O O O O Si O O O O O O Si Si Si Si Si O O O O O Si O O O O O O O O O Si O O O Si Si O O O Si O Si O O Si Si O O Hf Hf O O Hf O Hf O O O O Hf Hf O Hf O Hf O O Hf O O O O O Hf O Hf O O O O Hf O O O O Hf O O Hf O O Hf Hf O O Hf O Hf Hf O Hf O O O Hf O O O Hf O O O O O O Hf Hf O O P O Dy O P O P O O O O P O O Dy O O P O O P O O O O", "tags": "01010000111111011111110110011001001011101000011110000010000101001101001012122112212112211222111221112121111122121111221112221212122122122212122211111111111111111111111111", "positions_angstrom": [[3.743, 9.258, 7.228], [5.813, 3.472, 10.683], [0.996, 9.025, 6.386], [2.022, 0.211, 9.739], [5.669, 6.847, 7.394], [3.729, 0.395, 7.442], [1.188, 6.043, 6.067], [9.689, 3.949, 5.836], [2.272, 0.358, 12.33], [2.417, 6.296, 13.876], [10.488, 6.785, 12.673], [8.701, 1.315, 9.307], [1.919, 5.117, 11.739], [1.718, 4.058, 10.569], [6.398, 7.084, 8.819], [7.794, 5.381, 14.031], [3.892, 1.736, 10.847], [7.375, 3.731, 10.982], [0.391, 4.512, 9.764], [9.054, 10.537, 10.225], [3.987, 3.193, 15.598], [1.412, 2.506, 10.98], [3.985, 4.706, 6.188], [10.53, 1.719, 13.559], [2.37, 1.196, 10.964], [5.349, 4.508, 5.263], [6.988, 3.467, 7.096], [8.419, 2.705, 10.223], [2.979, 8.911, 13.861], [10.188, 5.199, 8.501], [9.614, 4.097, 7.463], [1.745, 3.84, 18.836], [8.946, 6.193, 8.786], [3.477, 3.138, 6.427], [0.366, 4.464, 13.629], [4.702, 2.614, 8.509], [2.653, 2.172, 15.808], [9.511, 9.093, 10.895], [4.423, 3.013, 10.012], [4.295, 1.884, 7.124], [10.591, 3.085, 14.338], [2.595, 9.152, 6.079], [4.532, 5.652, 7.439], [8.241, 4.316, 5.13], [0.747, 9.041, 7.997], [3.196, 4.075, 9.885], [1.132, 5.751, 12.991], [9.335, 9.292, 12.481], [0.575, 8.698, 10.42], [8.18, 1.117, 6.092], [0.695, 7.567, 5.72], [9.844, 1.242, 8.102], [0.072, 10.287, 5.898], [0.232, 5.026, 5.25], [2.958, 0.943, 14.793], [2.716, 5.594, 5.663], [6.854, 4.629, 5.945], [5.634, 1.477, 6.312], [7.288, 1.22, 8.503], [7.553, 5.342, 10.718], [9.772, 1.103, 6.45], [3.232, 10.46, 13.543], [5.046, 8.304, 6.891], [3.22, 8.6, 8.621], [8.365, 7.953, 10.502], [7.74, 6.67, 9.723], [6.85, 6.189, 6.455], [1.692, 9.192, 9.282], [0.929, 5.877, 7.678], [10.278, 2.436, 5.652], [2.966, 7.549, 14.701], [7.044, 1.832, 7.007], [4.302, 1.724, 20.969], [3.14, 3.415, 22.639], [5.623, 1.808, 19.241], [1.891, 6.906, 24.225], [5.994, 5.161, 24.649], [9.258, 5.154, 20.972], [2.946, 10.472, 20.453], [0.745, 5.157, 24.652], [1.892, 3.409, 24.225], [6.646, 6.588, 19.496], [8.389, 3.408, 22.64], [9.568, 1.555, 20.956], [2.457, 1.698, 17.312], [9.803, 8.657, 23.121], [7.141, 3.409, 24.226], [10.419, 8.946, 14.823], [2.952, 3.489, 20.525], [0.747, 8.657, 24.646], [4.554, 8.661, 23.121], [5.668, 10.41, 22.836], [4.338, 5.167, 20.9], [5.344, 5.126, 18.964], [1.513, 6.849, 19.025], [0.746, 1.659, 24.648], [8.388, 6.912, 22.639], [1.848, 1.79, 20.471], [1.264, 2.971, 15.477], [5.436, 8.452, 19.26], [3.188, 5.162, 24.597], [8.261, 7.106, 20.529], [0.417, 6.905, 22.836], [4.17, 6.863, 18.931], [4.322, 8.56, 20.967], [1.438, 10.398, 19.022], [8.252, 10.532, 20.538], [9.581, 8.728, 20.978], [0.419, 3.409, 22.835], [3.138, 10.408, 22.638], [9.198, 9.859, 18.761], [9.804, 5.157, 23.122], [1.667, 5.18, 20.981], [1.862, 8.68, 20.756], [0.94, 1.938, 18.608], [9.803, 3.422, 19.095], [8.438, 1.662, 24.597], [1.89, 10.407, 24.222], [0.418, 8.602, 19.25], [4.302, 3.349, 19.0], [5.568, 9.588, 15.091], [9.804, 1.66, 23.122], [5.996, 1.659, 24.651], [7.14, 6.91, 24.224], [8.399, 3.225, 20.505], [3.188, 8.659, 24.596], [2.884, 6.903, 20.54], [3.188, 1.661, 24.59], [6.788, 3.758, 19.453], [8.435, 5.16, 24.594], [4.554, 5.16, 23.122], [9.542, 6.872, 19.103], [8.439, 8.66, 24.597], [8.388, 10.411, 22.64], [0.333, 5.206, 19.468], [5.668, 3.41, 22.837], [3.139, 6.91, 22.639], [5.997, 8.662, 24.648], [7.063, 8.889, 20.369], [0.415, 10.408, 22.836], [6.968, 1.582, 20.789], [4.556, 1.659, 23.12], [7.142, 10.41, 24.226], [5.667, 6.911, 22.834], [4.63, 10.426, 19.153], [5.755, 8.167, 15.773], [7.572, 0.944, 18.512], [8.77, 7.38, 13.794], [7.571, 3.361, 12.624], [6.11, 9.948, 13.596], [10.094, 6.686, 15.628], [7.696, 3.912, 14.079], [10.656, 8.599, 17.257], [9.869, 1.331, 17.402], [6.611, 8.692, 12.976], [7.041, 7.535, 15.417], [5.426, 3.376, 16.182], [8.293, 10.288, 16.301], [5.527, 4.72, 16.895], [9.238, 0.191, 14.154], [1.924, 7.754, 15.925], [8.897, 3.215, 14.8], [8.718, 0.345, 17.614], [4.79, 10.554, 13.007], [7.109, 0.566, 13.727], [0.353, 7.955, 15.918], [5.793, 2.207, 17.052], [4.483, 7.334, 15.321], [6.388, 3.424, 14.874], [5.63, 8.477, 17.251]]}, "notes_on_the_results": {"known_limit": "Where our DFT code holds a lanthanide's 4f shell in the core, it uses pslibrary's PAW files with an added f projector. That projector was set by agreement with VASP, so a repeat in VASP isn't wholly independent. "}, "run_times": ["melt and quench of 2 cells with the learned potential PET-MAD, 64 runs (170 atoms): 3,767 to 6,128 s each on 4 vCPUs (AMD EPYC).", "r²SCAN relaxation in our DFT code, 128 runs (170 atoms): 126 to 942 s each on 16 vCPUs (AMD EPYC, Intel Xeon).", "HSE06 single point in our DFT code, 4 runs (170 atoms): 458 to 932 s each on 16 vCPUs (AMD EPYC, Intel Xeon)."]}